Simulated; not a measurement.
{"formula": "K2(O2)Cl2", "space_group": "P-3m1", "property": "refractive index and optical absorption", "method": {"name": "r²SCAN+rVV10 by independent particles, moved to HSE06's gap, without excitons, local fields, phonons or spin–orbit coupling", "program": "dft", "known_error": "We have no test on magnets, and in our tests on 54 other crystals with direct gaps over 1.2 eV, it missed the refractive index measured below the gap by 3% on average."}, "notes": ["In a magnet one shift for all transitions is crude, and those within an ion's own shell, which colour many such crystals, are missing.", "The onsets share the error of HSE06's gap. We have no test on such magnets, and in our tests on 44 magnetic insulators of 3d metals HSE06 missed the measured gap by 0.7 eV on average.", "The remaining notes are on the crystal's structure and ground state.", "Where the moments lie on non-metals, the gap in r²SCAN+rVV10 can be far narrower than a hybrid functional's.", "r²SCAN+rVV10 can choose the wrong magnetic order, or give one to a crystal that really has none."], "caution": "The crystal's structure or ground state is in some doubt; see the notes after the results.", "values": {"refractive_index_at_long_wavelengths": 1.53, "electronic_permittivity": 2.34, "refractive_index_at_589_nm": 1.56, "refractive_index_at_589_nm_by_polarisation": {"across c": 1.54, "along c": 1.59}, "birefringence_at_long_wavelengths": 0.057, "birefringence_at_589_nm": 0.051, "abbe_number": 21, "onset_of_direct_absorption_at_1_per_μm_eV": 3.8, "onset_above_band_gap_eV": 0.13, "onset_of_direct_absorption_at_10_per_μm_eV": 3.85, "direct_absorption_at_589_nm_per_μm": 0, "efficiency_of_an_ideal_solar_cell_0.5_μm_thick_by_direct_absorption_percent": 0.3}, "structure": {"cell": {"a": 5.394, "c": 6.191}, "sites": [["K", "2d", "1/3", "2/3", 0.2501], ["Cl", "2d", "1/3", "2/3", 0.7468], ["O", "2c", 0, 0, 0.0978]], "relaxed_in": "r²SCAN+rVV10", "starting_structure": "a calculated one from the Alexandria database"}, "ground_state": {"method": "r²SCAN+rVV10", "program": "dft", "energy_above_hull_meV_per_atom": 52, "magnetic_order": "ferromagnetic", "kind_of_order_is_decided_in_this_method": false}, "notes_on_the_results": {"notes": ["Every transition is moved up by 1.23 eV, which makes the least direct gap 3.74 eV, as in HSE06. The band gap in HSE06 is 3.67 eV, and without a phonon or the flip of a spin nothing is absorbed between the two.", "The transition across r²SCAN+rVV10's least direct gap, at Γ, is weak: its Kane energy 2|p|²/m is 0.02 eV, as a mean over polarisations (0.03 across c and 0.00 along c). That is summed over the 2 transitions within about 0.03 eV of the lowest. No transition at that point up to 3.0 eV higher has a mean Kane energy of 1 eV.", "The polarisations' onsets lie close together: their spread, from where one reaches 1 per μm to where all do, is 0.02 eV.", "Up to 11 eV, the mean ε₂, smoothed by 0.1 eV, has peaks of 2.5 at 4.0 eV and 3.7 at 9.0 eV.", "The remaining notes are on the crystal's structure and ground state.", "The crystal's relaxation began in space group P-1 with 6 atoms in the primitive cell, and ended within 0.03 Å of the higher symmetry of space group P-3m1.", "The magnetic order is undecided, since the lowest states are too close to rank with confidence.", "The gap depends on the order: in r²SCAN+rVV10 and on the same k-points, another state, with opposed spins and no net moment, has a gap that is 0.07 eV wider."]}, "run_times": {"this_property": ["HSE06 single point with band energies (6 atoms, 48 k-points, bands at 9 k-points, spin-polarised): 19 s on 16 vCPUs (Intel Xeon).", "r²SCAN+rVV10 single point with independent-particle optics (6 atoms, 294 k-points, 147-point k-mesh for the optics, 52 bands, k·p interpolation between the k-points, spin-polarised): 19 s on 16 vCPUs (Intel Xeon).", "r²SCAN+rVV10 single point with independent-particle optics (6 atoms, 294 k-points, 1 k-point for the optics, 13 empty bands, spin-polarised): 24 s on 16 vCPUs (Intel Xeon).", "Together these used 17 vCPU-minutes."]}}